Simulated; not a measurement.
{"series": "Knocking atoms off Si(111), with one H on each top Si atom, then modified (added H: 4 in the cell, or 3.5 per nm²), along the normal", "what_changes": "the kicked atoms", "about": "These values are gathered from the members' own records, and the series may have further members that aren't given here. A pair of members is compared in the methods that have both. The methods disagree on it if two put it in opposite orders, each by more than any stated margin, and it's otherwise too close to tell if one is within that margin. Signs are counted likewise. A percentage is null where the mean size is within the margin. Agreement between methods doesn't show that they're right.", "quantities": [{"quantity": "the least kick that takes it off, in eV", "methods_and_checks": ["Molecular dynamics in r²SCAN in VASP, on few k-points, with each threshold found to within 3%. Where surfaces are compared, each has one site, chosen for its few bonds to the host, and beside a foreign atom if any is. It needn't be the easiest site. A group's atoms all get the same velocity, and the threshold for a recoil of just one of them could be quite different. A sample was searched again in other functionals. Three thresholds in r²SCAN were checked against electron-beam damage. A threshold's largest part is the energy to free an atom, which was checked by 24 elements' cohesive energies, without zero-point or spin–orbit terms. In r²SCAN those are a mean of 0.36 eV (6%) off, and the differences between elements 0.51 eV (25%), of which 94% have the right sign. The three thresholds meet the marks that were set beforehand, but those differences miss theirs, of 20%, so a comparison between elemental solids is rough."], "members": [{"member": "H from atom 74, with 1 bond to Si", "r²SCAN": 4.0}, {"member": "SiH₂ from atom 48, with 2 bonds to Si", "r²SCAN": 6.34}]}, {"quantity": "the frozen removal energy, in eV", "methods_and_checks": ["In VASP, on few k-points. The energy to take the kicked atoms far away with every atom frozen, theirs and the slab's, as single points on the r²SCAN structure. The slab and the free atoms are each neutral, and each the lowest that a few starting spins led to. The other methods start from r²SCAN's electronic states, and only rVV10 has long-range dispersion. Nothing relaxes, so it's more than a desorption energy. It can't be measured."], "members": [{"member": "H from atom 74, with 1 bond to Si", "r²SCAN": 3.64, "r²SCAN+rVV10": 3.65, "PBEsol": 3.65, "RPBE": 3.48, "HSE06": 3.63}, {"member": "SiH₂ from atom 48, with 2 bonds to Si", "r²SCAN": 4.97, "r²SCAN+rVV10": 5.14, "PBEsol": 5.05, "RPBE": 4.31, "HSE06": 4.93}], "agreement": {"margin": 0.1, "all methods": {"on_each_member's_sign": {"agree": 2, "disagree": 0}, "on_each_pair's_order": {"agree": 1, "disagree": 0}}, "r²SCAN+rVV10 against r²SCAN": {"on_each_member's_sign": {"agree": 2, "disagree": 0}, "on_each_pair's_order": {"agree": 1, "disagree": 0}, "mean_difference": 0.09, "mean_absolute_difference_as_percent_of_the_mean_size": 2.1, "mean_absolute_difference_in_changes_between_members_as_percent_of_their_mean_size": 12.0}, "PBEsol against r²SCAN": {"on_each_member's_sign": {"agree": 2, "disagree": 0}, "on_each_pair's_order": {"agree": 1, "disagree": 0}, "mean_difference": 0.045, "mean_absolute_difference_as_percent_of_the_mean_size": 1.0, "mean_absolute_difference_in_changes_between_members_as_percent_of_their_mean_size": 5.3}, "RPBE against r²SCAN": {"on_each_member's_sign": {"agree": 2, "disagree": 0}, "on_each_pair's_order": {"agree": 1, "disagree": 0}, "mean_difference": -0.41, "mean_absolute_difference_as_percent_of_the_mean_size": 9.5, "mean_absolute_difference_in_changes_between_members_as_percent_of_their_mean_size": 37.6}, "HSE06 against r²SCAN": {"on_each_member's_sign": {"agree": 2, "disagree": 0}, "on_each_pair's_order": {"agree": 1, "disagree": 0}, "mean_difference": -0.025, "mean_absolute_difference_as_percent_of_the_mean_size": 0.6, "mean_absolute_difference_in_changes_between_members_as_percent_of_their_mean_size": 2.3}}}]}